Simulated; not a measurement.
{"formula": "CaTa2O6", "space_group": "P4_2/mnm", "property": "Bader charges", "method": {"name": "r²SCAN, with Bader's analysis of the density", "program": "our DFT code", "known_error": "In our tests on over 100 crystals, our DFT code's and VASP's mean charges of an element differed by 0.01 e in the median, and by about 0.3 e at most, in perchlorates, where our DFT code's match a calculation with all the electrons."}, "notes": ["A Bader charge is not an oxidation state: in a salt it's usually smaller, and in an alloy it also counts how the atoms share the space.", "Our own script averages the atoms' charges, and gives any maximum of the density on a bond between two like atoms of a non-metal or metalloid to those atoms.", "The values leave out spin–orbit coupling.", "The remaining notes are on the crystal's structure and ground state.", "In a wide-gap oxide of Ti, V, Nb, Ta, Mo or W, the gap in r²SCAN is typically 0 to 15% below the measured edge of absorption, by our tests."], "structure": {"cell": {"a": 4.864, "c": 9.561}, "sites": [["Ca", "2a", 0, 0, 0], ["Ta", "4e", 0, 0, 0.3327], ["O", "4f", 0.3246, 0.3246, 0], ["O", "8j", 0.2874, 0.2874, 0.3084]], "relaxed_in": "r²SCAN", "starting_structure": "a guess, made by putting other elements into another crystal's structure, and relaxing or resizing it with learned potentials"}, "values": {"mean_charges_e": {"Ca": 1.61, "Ta": 3.05, "O": -1.29}, "mean_basin_volumes_Å3": {"Ca": 11.3, "Ta": 9.2, "O": 13.9}}, "ground_state": {"method": "r²SCAN", "program": "our DFT code", "energy_above_hull_meV_per_atom": 75, "magnetic_order": "none"}, "notes_on_the_results": {"notes": ["The remaining notes are on the crystal's structure and ground state.", "The crystal lies 75 meV per atom above another structure of this formula, a measured one (COD 9012587) in space group Pnma."]}, "run_times": {"this_property": ["Our DFT code, r²SCAN single point with Bader charges (18 atoms, 192 k-points): 21 s on 4 vCPUs (AMD EPYC)."]}}